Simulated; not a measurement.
{"guest": "Cl", "face": "hexagonal MoSi₂(10-11)", "about": "Cl in place of Mo, from the face inwards. That bears on whether it gathers at the face of a growing film of MoSi2, or is buried in it. The face was cut from the crystal with a = 4.61, c = 6.60 Å, with Si outermost.", "method": "Plane-wave PAW DFT in VASP 6.6.1, with its usual datasets at 450 eV. rev-vdW-DF2 made the structures, from the proposals of the learned potential PET-MAD. RPBE, BEEF-vdW and r²SCAN+rVV10 are single points on those, with all lengths scaled to each one's own lattice. The face is an ideal one, in a small cell with no other defect, and energies are electronic unless they say otherwise. The slab is Mo18Si40, 10.2 Å thick with its lowest 18 atoms held, in a cell of 0.71 nm² by 23.8 Å. Its k-mesh is 3×3 for structures and 4×4 shifted for energies, which are extrapolated from a Gaussian smearing of 0.2 eV, and have a dipole correction. The slab's runs have no spin, and each state was tested for a magnet from one start in rev-vdW-DF2. Against rev-vdW-DF2's, lengths are +0.5% in RPBE, +0.0% in BEEF-vdW, -0.5% in r²SCAN+rVV10. The guest is counted from HCl less ½ H2, in the gas, and the atom that it replaces from solid Mo, which needn't be in equilibrium with this compound.", "search": "One Mo atom was replaced in each of 4 of its planes. At each site, PET-MAD relaxed 32 starts up to 1.5 Å off the site, and DFT the lowest one or two that stayed within 2.4 Å of it and left the other atoms on theirs. Any structure in which whole planes of the film had slid was set aside, even if lower, since these values are for the unfaulted film. The guest may be lower between the atoms, on top of the face, or where a neighbour has filled the site, none of which is sought here, and nor is any barrier.", "known_errors": ["Our check against measurements, mostly quoted ones, had only lone atoms in pure metals, with no halogen and only two on a lattice site. It added the interstitials' zero-point energies. For the deepest H's energy against the enthalpy of solution in the bulk, in 14 cases (H), rev-vdW-DF2 was off by a mean 0.11 eV (24% of their mean size), and by 21% in the changes between them, which met our mark. The first figure is 42% in RPBE, 52% in BEEF-vdW and 23% in r²SCAN+rVV10. For the face's state against the deepest, beside the enthalpy of segregation, in 15 cases (C, S, Si and H), rev-vdW-DF2 was off by a mean 0.29 eV (23% of their mean size), and by 56% in the changes between them, which missed our mark. The first figure is 25% in RPBE, 25% in BEEF-vdW and 30% in r²SCAN+rVV10. Those on a lattice site were off by 0.70 eV (50%) and 0.75 eV (79%), against measurements that we had marked beforehand as weak.", "In random samples, the differences between a case's states and tops moved by a mean 0.01 eV (1% of their mean size) and at most 0.10 eV, in 174 cases, with two more k-points each way in rev-vdW-DF2. Lone atoms' formation energies then moved by a mean 0.01 eV (1% of their mean size) and at most 0.14 eV, in 171 cases. The Bader charges' grid wasn't tested.", "Our DFT code, a second code with its own datasets, differed on the energies between states and tops by a mean 0.02 eV (1% of their mean size) and at most 0.14 eV, in 122 cases, and in r²SCAN+rVV10 by a mean 0.02 eV (1% of their mean size) and at most 0.15 eV, in 122 cases. It didn't repeat the formation energies.", "On lattice sites, a larger slab moved those differences in rev-vdW-DF2 by a mean 0.11 eV (13% of their mean size) and at most 0.53 eV, in 18 cases, and the formation energies by a mean 0.09 eV (5% of their mean size) and at most 0.59 eV, in 20 cases.", "Between the atoms, a larger slab moved those differences in rev-vdW-DF2 by a mean 0.08 eV (4% of their mean size) and at most 0.37 eV, in 9 cases, and the formation energies by a mean 0.05 eV (4% of their mean size) and at most 0.20 eV, in 9 cases.", "With three times the starts, on the same potential, 1 of 119 states and 1 of 15 tops were new or over 0.05 eV lower."], "sites": [{"site_under_the_outermost_atoms_Å": 1.2, "the_guest_lies": "beside or over the vacancy, rather than in it", "formation_energy_eV": {"rev-vdW-DF2": 1.35, "RPBE": 1.76, "BEEF-vdW": 1.54, "r²SCAN+rVV10": 1.54, "range": "0.41 eV, 26% of their mean size", "signs": "agree"}, "energy_over_that_at_4.6_Å_eV": {"rev-vdW-DF2": -3.86, "RPBE": -4.21, "BEEF-vdW": -4.32, "r²SCAN+rVV10": -4.24, "range": "0.46 eV, 11% of their mean size", "signs": "agree"}, "in_rev-vdW-DF2": {"move_off_the_site_Å": 2.39, "height_over_the_clean_face's_outermost_atoms_Å": 1.03, "nearest_neighbours_Å": {"Si": [2.19]}, "bader_charge_e": -0.7, "largest_move_of_a_film_atom_Å": 0.86, "it_and_its_neighbours_Å": "Cl 0.00 0.00 1.03; Si -1.47 1.32 0.10"}}, {"site_under_the_outermost_atoms_Å": 1.7, "the_guest_lies": "beside or over the vacancy, rather than in it", "formation_energy_eV": {"rev-vdW-DF2": 1.69, "RPBE": 2.32, "BEEF-vdW": 2.02, "r²SCAN+rVV10": 1.98, "range": "0.63 eV, 31% of their mean size", "signs": "agree"}, "energy_over_that_at_4.6_Å_eV": {"rev-vdW-DF2": -3.53, "RPBE": -3.66, "BEEF-vdW": -3.83, "r²SCAN+rVV10": -3.8, "range": "0.30 eV, 8% of their mean size", "signs": "agree"}, "in_rev-vdW-DF2": {"move_off_the_site_Å": 2.29, "height_over_the_clean_face's_outermost_atoms_Å": 0.18, "nearest_neighbours_Å": {"Si": [2.35], "Mo": [2.53]}, "bader_charge_e": -0.65, "largest_move_of_a_film_atom_Å": 1.3, "it_and_its_neighbours_Å": "Cl 0.00 0.00 0.18; Si -0.80 2.20 0.10; Mo -2.05 -0.54 -1.20"}}, {"site_under_the_outermost_atoms_Å": 2.4, "the_guest_lies": "beside or over the vacancy, rather than in it", "formation_energy_eV": {"rev-vdW-DF2": 5.25, "RPBE": 6.08, "BEEF-vdW": 5.91, "r²SCAN+rVV10": 5.91, "range": "0.83 eV, 14% of their mean size", "signs": "agree"}, "energy_over_that_at_4.6_Å_eV": {"rev-vdW-DF2": 0.03, "RPBE": 0.11, "BEEF-vdW": 0.06, "r²SCAN+rVV10": 0.13, "range": "0.10 eV, of values near zero", "signs": "too near zero to tell"}, "in_rev-vdW-DF2": {"move_off_the_site_Å": 0.89, "height_over_the_clean_face's_outermost_atoms_Å": -2.51, "nearest_neighbours_Å": {"Si": [2.21, 2.52, 2.56, 2.61], "Mo": [2.43]}, "bader_charge_e": -0.85, "largest_move_of_a_film_atom_Å": 0.42, "it_and_its_neighbours_Å": "Cl 0.00 0.00 -2.51; Si 0.92 -1.73 -3.52; Mo 1.73 -1.06 -1.19; Si 2.03 1.42 -2.05; Si 0.73 1.00 -4.75; Si -1.92 -1.01 -3.96"}}, {"site_under_the_outermost_atoms_Å": 4.6, "the_guest_lies": "beside or over the vacancy, rather than in it", "formation_energy_eV": {"rev-vdW-DF2": 5.22, "RPBE": 5.97, "BEEF-vdW": 5.86, "r²SCAN+rVV10": 5.78, "range": "0.75 eV, 13% of their mean size", "signs": "agree"}, "in_rev-vdW-DF2": {"move_off_the_site_Å": 1.09, "height_over_the_clean_face's_outermost_atoms_Å": -3.55, "nearest_neighbours_Å": {"Si": [2.31, 2.44, 2.5, 2.66], "Mo": [2.49]}, "bader_charge_e": -0.82, "largest_move_of_a_film_atom_Å": 1.46, "it_and_its_neighbours_Å": "Cl 0.00 0.00 -3.55; Si 0.28 -2.28 -3.37; Si -2.15 -0.46 -4.60; Mo 0.83 1.56 -1.81; Si 2.34 -0.33 -2.75; Si -1.10 2.41 -3.35"}}], "doubts": ["Some of these results are doubtful; see the notes after them."], "notes_on_the_results": {"doubts": ["The state at 1.2 Å isn't the lowest that was found. A structure with the guest over 2.4 Å from the site lies 0.38 eV lower, in rev-vdW-DF2 on the structures' mesh, and such structures weren't sought for themselves.", "The state at 1.7 Å has one of the film's atoms 1.3 Å off its site, so its energy includes that rearrangement.", "The state at 1.7 Å isn't the lowest that was found. A structure with one of the film's atoms moved by over 1.5 Å lies 0.61 eV lower, in rev-vdW-DF2 on the structures' mesh, and such structures weren't sought for themselves.", "The state at 2.4 Å isn't the lowest that was found. A structure with one of the film's atoms moved by over 1.5 Å lies 4.12 eV lower, in rev-vdW-DF2 on the structures' mesh, and such structures weren't sought for themselves.", "The state at 4.6 Å has one of the film's atoms 1.5 Å off its site, so its energy includes that rearrangement."]}, "run_times": ["rev-vdW-DF2 single points on a crystal at several volumes in VASP, 2 runs (1 to 9 atoms): 353 to 502 s each on 16 vCPUs (AMD EPYC, Intel Xeon).", "RPBE single points on a crystal at several volumes in VASP, 2 runs (1 to 9 atoms): 25 to 166 s each on 16 vCPUs (AMD EPYC, Intel Xeon).", "BEEF-vdW single points on a crystal at several volumes in VASP, 2 runs (1 to 9 atoms): 420 to 733 s each on 16 vCPUs (AMD EPYC).", "r²SCAN+rVV10 single points on a crystal at several volumes in VASP, 2 runs (1 to 9 atoms): 94 to 584 s each on 16 vCPUs (AMD EPYC).", "a search with the learned potential PET-MAD, 5 runs (58 atoms): 49 to 132 s each on 16 vCPUs (AMD EPYC).", "rev-vdW-DF2 relaxation of a slab in VASP, with the learned potential PET-MAD choosing the steps, 11 runs (58 atoms): 481 to 2,105 s each on 16 vCPUs (AMD EPYC, Intel Xeon).", "rev-vdW-DF2 single point on a slab in VASP, with Bader's charges by critic2, 5 runs (58 atoms): 423 to 693 s each on 16 vCPUs (AMD EPYC, Intel Xeon).", "RPBE, BEEF-vdW and r²SCAN+rVV10 single points on a slab in VASP, 5 runs (58 atoms): 1,697 to 2,027 s each on 16 vCPUs (AMD EPYC).", "rev-vdW-DF2 test for spin in VASP, 5 runs (58 atoms): 743 to 1,190 s each on 16 vCPUs (AMD EPYC).", "rev-vdW-DF2 relaxation of a molecule, and its single points in four functionals, in VASP, 2 runs (2 atoms): 132 to 182 s each on 16 vCPUs (AMD EPYC)."]}